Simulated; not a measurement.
{"formula": "SnS2", "space_group": "P-3m1", "property": "the elastic constants, and the bulk, shear and Young's moduli", "method": {"name": "small strains, starting from the crystal as relaxed in AM05", "program": "VASP 6.6.1", "run_in": "AM05", "as_run": ["VASP strained the relaxed crystal, in AM05."], "by_quantity": ["elastic constant C₁₁, elastic constant C₁₂, elastic constant C₁₃, elastic constant C₃₃, elastic constant C₄₄, elastic constant C₆₆: AM05; from a calculation that gave no moduli"], "in_general": "The cell is strained slightly along each independent direction, its atoms are relaxed, and the elastic constants are read from the stresses, in the ground state's own method and magnetic order. The moduli are Hill's means for a dense polycrystal at 0 K. They say how a perfect crystal gives at first, and nothing of when it yields or breaks. Our DFT code, VASP or ABINIT gives the forces and stresses, and our own scripts fit the constants to them. Outside our DFT code they also relax the atoms, and they correct VASP's stress for its cutoff."}, "notes": ["VASP strained the relaxed crystal, in AM05."], "caution": "Some of these results are doubtful; see the notes after them.", "structure": {"cell": {"a": 3.653, "c": 10.131}, "sites": [["Sn", "1a", 0, 0, 0], ["S", "2d", "1/3", "2/3", 0.1449]], "relaxed_in": "AM05", "starting_structure": "a measured one from the Crystallography Open Database"}, "values": {"bulk_modulus_in_GPa": null, "shear_modulus_in_GPa": null, "Young's_modulus_in_GPa": null}, "notes_on_the_results": {"notes": ["Elastic constants in GPa (atoms relaxed under strains of about 1%, x along a and y in the plane of a and b): C₁₁ = 73.1, C₁₂ = 18.1, C₁₃ = 0.6, C₃₃ = 0.3, C₄₄ = 0.2, C₁₄ = 0.0.", "Hill's mean would give a bulk modulus of 10.4 GPa and a shear modulus of 7.2 GPa. Those may be far off, and don't count as results, since the strain ε₃ costs too little to tell whether the crystal is mechanically stable."], "on_the_method": {"caveats": ["Its layers, chains or molecules are all but unbound in this functional, so its volume probably depends on where the relaxation stopped."]}}, "run_times": {"this_calculation": ["The learned potential PET-OMat, finite-difference Hessian to precondition DFT's relaxation, 5 runs (3 atoms): 8 to 12 s each on 4 vCPUs, summing to 54 s.", "VASP, AM05 relaxation in a fixed cell for the elastic constants, 5 runs (3 atoms, 192 k-points): from 3.1 min to 9.2 min (both of those: 2 steps) on 16 vCPUs, summing to 31 min.", "Together these used 8.3 vCPU-hours."]}}